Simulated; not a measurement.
{"material": "Sn(100) on SrF₂(111) (fluorite structure)", "family": "metal films on oxides and halides", "design": {"metal": "Sn(100)", "substrate": "SrF2(111)"}, "interface": "Sn(100) on SrF₂(111) (fluorite structure)", "metal_structure": "β-tin", "model": "A clean film on a clean face, at 0 K. It is strained to a common cell with at least six of its atoms to a layer, and never to a smaller one or a multiple of that, even where the two lattices match, so it usually meets the face at many different sites. The work of adhesion is the work to part them, or twice the metal's surface energy if that is less. The contact angle follows from it by the Young–Dupré equation.", "method": "r²SCAN+rVV10 with PAW at 450 eV, in the DFT code. The learned potential PET-MAD searched for the face's reconstruction and the film's placing, and DFT relaxed the lowest that it found, with the ceramic's lower half held and the film's outer layers rigid. There is no dipole correction. Each material's crystal and surface energy, and an insulator's band edges, were calculated once beforehand, and aren't among this design's timed runs.", "check_against_measurements": {"summary": "The work of adhesion was compared with published wetting, mostly read at second hand (Harding 1970, Ogino 1973, Li 1992, Gladkikh 2015, and others). Nearly all is of liquid drops, whose works were divided by 0.78, the median ratio of the liquids' measured tensions to the calculated surface energies. On 46 pairs, changes were 0.73 J/m² off, against 0.84 for predicting none, but changes of substrate alone were no better than predicting none, and Fe, Co and Ni on silica came out about 1 J/m² too low. So the least change is supported only for a change of metal. A single contact angle, fitted to all pairs, does better, at 0.60. Pairs that reacted in the laboratory were left out, though some are allowed here, such as Ti on MgO. The angle was not scored, and the height and the barrier are unchecked. Three pairs that were found later, on Y₂O₃ and BaTiO₃, were missed by 0.4 to 0.6 J/m², and leave those figures nearly as they are. Only 16 of the listed crystals were compared, so the rest are unchecked, as are films of Sb, Bi and compounds.", "properties": {"work of adhesion": {"bar": "missed, with an error in a change of 0.73 J/m² where at most 0.45 was allowed, and 73% of signs right where 80% were needed", "least_change_taken_as_resolved": "0.8 J/m²"}}, "failed": {"a work of adhesion's change between two substrates": "an error in a change of 0.68 J/m², against a bar of 0.45 and 0.60 for predicting no change"}}, "work_of_adhesion_J_per_m2": 0.31, "work_to_part_J_per_m2": 0.31, "work_to_part_before_sides_relax_J_per_m2": 0.31, "work_to_part_by_PET_MAD_J_per_m2": 0.06, "given_back_as_sides_relax_J_per_m2": {"film": 0.01, "ceramic": 0.0}, "contact_angle_degrees": 119, "metal_surface_energy_J_per_m2": 0.59, "ceramic_surface_energy_mean_of_both_faces_J_per_m2": 0.53, "first_layer_above_highest_ceramic_atom_angstrom": 2.84, "first_layer_to_nearest_ceramic_atom": {"Sn–F": {"least_angstrom": 2.75, "mean_angstrom": 3.31, "film_atoms": 14, "film_atoms_near_the_least": 4, "near_means_within_angstrom": 0.35}, "Sn–Sr": {"least_angstrom": 3.8, "mean_angstrom": 4.04, "film_atoms": 14, "film_atoms_near_the_least": 9, "near_means_within_angstrom": 0.35}}, "in_the_top_angstrom_of_a_cell_of_the_bare_face": "1 F and 1 Sr", "area_angstrom2": 129.4, "film_principal_strains": [0.0573, -0.0551], "angle_as_laid_between_film_shortest_in_plane_bond_and_face_shortest_repeat_degrees": 0.0, "k_mesh": [3, 2, 1], "electron_barrier_with_HSE06_edges_eV": 3.62, "ceramic_HSE06_gap_on_its_mesh_eV": 9.11, "barrier_range_over_the_middle_atoms_eV": 0.08, "barrier_definition": "The bulk's HSE06 conduction edge, lined up on the electrostatic potential at the slab's middle atoms, less the slab's r²SCAN+rVV10 Fermi level. The range is the span of those atoms' line-ups. That span is between single sites of a thin, relaxed slab, and isn't the mean's error. In 173 test designs the innermost atoms alone moved the mean by at most about 0.25 eV.", "bulk_HSE06_and_r2SCAN_edges_seconds_on_16_CPUs": 8, "structure_relaxed_by_PET_MAD": {"cell_angstrom": [[8.151, 7.059, 0.0], [-6.113, 10.588, 0.0], [0.0, 0.0, 31.167]], "elements": ["F", "F", "F", "F", "F", "F", "F", "F", "F", "Sr", "Sr", "Sr", "Sr", "Sr", "Sr", "Sr", "Sr", "Sr", "F", "F", "F", "F", "F", "F", "F", "F", "F", "F", "F", "F", "F", "F", "F", "F", "F", "F", "Sr", "Sr", "Sr", "Sr", "Sr", "Sr", "Sr", "Sr", "Sr", "F", "F", "F", "F", "F", "F", "F", "F", "F", "F", "F", "F", "F", "F", "F", "F", "F", "F", "Sr", "Sr", "Sr", "Sr", "Sr", "Sr", "Sr", "Sr", "Sr", "F", "F", "F", "F", "F", "F", "F", "F", "F", "Sn", "Sn", "Sn", "Sn", "Sn", "Sn", "Sn", "Sn", "Sn", "Sn", "Sn", "Sn", "Sn", "Sn", "Sn", "Sn", "Sn", "Sn", "Sn", "Sn", "Sn", "Sn", "Sn", "Sn", "Sn", "Sn", "Sn", "Sn", "Sn", "Sn", "Sn", "Sn", "Sn", "Sn", "Sn", "Sn", "Sn", "Sn", "Sn", "Sn", "Sn", "Sn", "Sn", "Sn", "Sn", "Sn", "Sn", "Sn", "Sn", "Sn", "Sn", "Sn", "Sn", "Sn", "Sn", "Sn"], "positions_angstrom": [[0.007, 9.411, 5.5], [2.044, 12.94, 5.5], [-4.069, 9.411, 5.5], [2.044, 5.882, 5.5], [4.082, 9.411, 5.5], [-2.031, 5.882, 5.5], [-2.031, 12.94, 5.5], [6.12, 5.882, 5.5], [0.007, 2.352, 5.5], [-2.033, 8.235, 6.324], [0.004, 11.764, 6.324], [2.042, 15.294, 6.324], [0.004, 4.706, 6.324], [2.042, 8.235, 6.324], [4.08, 11.764, 6.324], [-4.071, 11.764, 6.324], [4.08, 4.706, 6.324], [6.117, 8.235, 6.324], [-4.07, 7.059, 7.172], [-2.032, 10.589, 7.172], [0.005, 14.118, 7.172], [-2.032, 3.53, 7.172], [0.005, 7.059, 7.172], [2.043, 10.589, 7.172], [-6.108, 10.589, 7.172], [2.043, 3.53, 7.172], [4.081, 7.059, 7.172], [-2.036, 8.234, 8.812], [0.002, 11.764, 8.812], [2.039, 15.293, 8.812], [0.002, 4.705, 8.812], [2.039, 8.234, 8.812], [4.077, 11.764, 8.812], [-4.074, 11.764, 8.812], [4.077, 4.705, 8.812], [6.114, 8.234, 8.812], [-4.075, 7.059, 9.662], [-2.038, 10.588, 9.662], [-0.0, 14.117, 9.662], [-2.038, 3.529, 9.662], [-0.0, 7.059, 9.662], [2.038, 10.588, 9.662], [0.0, 0.0, 9.662], [2.038, 3.529, 9.662], [4.075, 7.059, 9.662], [-0.016, 9.418, 10.539], [2.041, 12.945, 10.532], [-4.075, 9.409, 10.536], [2.038, 5.865, 10.548], [4.075, 9.411, 10.528], [-2.042, 5.88, 10.535], [-2.029, 12.948, 10.544], [6.13, 5.889, 10.542], [-0.0, 2.353, 10.542], [4.074, 14.127, 12.174], [-2.093, 10.62, 12.201], [0.023, 14.129, 12.176], [6.113, 10.572, 12.17], [-0.013, 7.056, 12.167], [2.028, 10.59, 12.159], [2.085, 17.669, 12.203], [2.037, 3.458, 12.213], [4.088, 7.057, 12.166], [-0.001, 9.409, 13.002], [2.043, 12.929, 13.0], [-4.071, 9.377, 12.999], [2.037, 5.884, 13.015], [4.058, 9.408, 13.0], [-2.035, 5.878, 12.999], [-2.0, 12.966, 13.01], [6.114, 5.893, 13.006], [-0.036, 2.371, 13.012], [-2.038, 8.252, 13.869], [-0.006, 11.766, 13.814], [2.053, 15.312, 13.904], [-0.01, 4.699, 13.826], [2.03, 8.231, 13.782], [4.079, 11.762, 13.797], [-4.093, 11.721, 14.18], [4.09, 4.711, 13.807], [6.121, 8.223, 13.874], [2.587, 15.689, 16.729], [4.1, 10.132, 16.86], [-0.54, 15.155, 16.894], [0.91, 9.664, 16.854], [-3.764, 14.687, 16.851], [5.884, 16.093, 16.776], [1.209, 21.279, 16.877], [0.733, 18.238, 16.781], [2.204, 12.628, 16.886], [-2.429, 17.629, 16.824], [-0.992, 12.119, 16.873], [-5.666, 17.185, 16.828], [4.035, 18.67, 16.538], [5.375, 13.079, 16.918], [3.477, 18.709, 19.792], [4.896, 13.152, 19.816], [0.278, 18.197, 19.772], [1.701, 12.656, 19.788], [-2.935, 17.693, 19.767], [-1.514, 12.14, 19.794], [-0.029, 6.606, 19.771], [3.125, 15.68, 19.741], [-1.527, 20.696, 19.784], [-0.056, 15.171, 19.807], [1.38, 9.619, 19.784], [-3.272, 14.654, 19.771], [-1.836, 9.113, 19.776], [1.682, 21.211, 19.805], [2.458, 15.607, 22.734], [3.913, 10.061, 22.734], [-0.744, 15.102, 22.734], [0.711, 9.556, 22.734], [-3.946, 14.598, 22.734], [5.66, 16.111, 22.734], [1.002, 21.153, 22.734], [0.929, 18.254, 22.734], [2.385, 12.708, 22.734], [-2.273, 17.749, 22.734], [-0.817, 12.203, 22.734], [-5.475, 17.245, 22.734], [4.131, 18.758, 22.734], [5.587, 13.212, 22.734], [3.331, 18.632, 25.667], [4.786, 13.086, 25.667], [0.129, 18.128, 25.667], [1.584, 12.582, 25.667], [-3.073, 17.623, 25.667], [-1.618, 12.077, 25.667], [-0.162, 6.531, 25.667], [3.258, 15.733, 25.667], [-1.399, 20.775, 25.667], [0.056, 15.229, 25.667], [1.512, 9.682, 25.667], [-3.146, 14.724, 25.667], [-1.69, 9.178, 25.667], [1.803, 21.279, 25.667]]}, "structure_relaxed_by_DFT": {"cell_angstrom": [[8.151, 7.059, 0.0], [-6.113, 10.588, 0.0], [0.0, 0.0, 31.167]], "elements": ["F", "F", "F", "F", "F", "F", "F", "F", "F", "Sr", "Sr", "Sr", "Sr", "Sr", "Sr", "Sr", "Sr", "Sr", "F", "F", "F", "F", "F", "F", "F", "F", "F", "F", "F", "F", "F", "F", "F", "F", "F", "F", "Sr", "Sr", "Sr", "Sr", "Sr", "Sr", "Sr", "Sr", "Sr", "F", "F", "F", "F", "F", "F", "F", "F", "F", "F", "F", "F", "F", "F", "F", "F", "F", "F", "Sr", "Sr", "Sr", "Sr", "Sr", "Sr", "Sr", "Sr", "Sr", "F", "F", "F", "F", "F", "F", "F", "F", "F", "Sn", "Sn", "Sn", "Sn", "Sn", "Sn", "Sn", "Sn", "Sn", "Sn", "Sn", "Sn", "Sn", "Sn", "Sn", "Sn", "Sn", "Sn", "Sn", "Sn", "Sn", "Sn", "Sn", "Sn", "Sn", "Sn", "Sn", "Sn", "Sn", "Sn", "Sn", "Sn", "Sn", "Sn", "Sn", "Sn", "Sn", "Sn", "Sn", "Sn", "Sn", "Sn", "Sn", "Sn", "Sn", "Sn", "Sn", "Sn", "Sn", "Sn", "Sn", "Sn", "Sn", "Sn", "Sn", "Sn"], "positions_angstrom": [[0.007, 9.411, 5.5], [2.044, 12.94, 5.5], [-4.069, 9.411, 5.5], [2.044, 5.882, 5.5], [4.082, 9.411, 5.5], [-2.031, 5.882, 5.5], [-2.031, 12.94, 5.5], [6.12, 5.882, 5.5], [0.007, 2.352, 5.5], [-2.033, 8.235, 6.324], [0.004, 11.764, 6.324], [2.042, 15.294, 6.324], [0.004, 4.706, 6.324], [2.042, 8.235, 6.324], [4.08, 11.764, 6.324], [-4.071, 11.764, 6.324], [4.08, 4.706, 6.324], [6.117, 8.235, 6.324], [-4.07, 7.059, 7.172], [-2.032, 10.589, 7.172], [0.005, 14.118, 7.172], [-2.032, 3.53, 7.172], [0.005, 7.059, 7.172], [2.043, 10.589, 7.172], [-6.108, 10.589, 7.172], [2.043, 3.53, 7.172], [4.081, 7.059, 7.172], [-2.036, 8.234, 8.812], [0.002, 11.764, 8.812], [2.039, 15.293, 8.812], [0.002, 4.705, 8.812], [2.039, 8.234, 8.812], [4.077, 11.764, 8.812], [-4.074, 11.764, 8.812], [4.077, 4.705, 8.812], [6.114, 8.234, 8.812], [-4.075, 7.059, 9.662], [-2.038, 10.588, 9.662], [0.0, 14.117, 9.662], [-2.038, 3.529, 9.662], [0.0, 7.059, 9.662], [2.038, 10.588, 9.662], [0.0, 0.0, 9.662], [2.038, 3.529, 9.662], [4.075, 7.059, 9.662], [-0.005, 9.414, 10.507], [2.04, 12.943, 10.506], [-4.075, 9.412, 10.504], [2.037, 5.877, 10.511], [4.076, 9.411, 10.505], [-2.039, 5.881, 10.508], [-2.035, 12.942, 10.51], [6.12, 5.883, 10.508], [0.001, 2.351, 10.508], [4.077, 14.127, 12.146], [-2.058, 10.602, 12.149], [0.009, 14.12, 12.147], [6.118, 10.582, 12.144], [-0.011, 7.06, 12.142], [2.034, 10.594, 12.139], [2.059, 17.657, 12.152], [2.036, 3.502, 12.151], [4.086, 7.058, 12.139], [0.004, 9.414, 12.984], [2.041, 12.936, 12.99], [-4.07, 9.408, 12.977], [2.038, 5.885, 12.988], [4.072, 9.407, 12.987], [-2.037, 5.88, 12.99], [-2.031, 12.95, 12.994], [6.115, 5.883, 12.983], [-0.004, 2.359, 12.99], [-2.04, 8.253, 13.792], [-0.009, 11.766, 13.771], [2.054, 15.308, 13.794], [-0.001, 4.701, 13.763], [2.035, 8.236, 13.729], [4.078, 11.761, 13.75], [-4.074, 11.756, 13.881], [4.08, 4.708, 13.741], [6.125, 8.229, 13.783], [2.667, 15.698, 16.71], [4.184, 10.188, 16.763], [-0.492, 15.162, 16.718], [0.996, 9.675, 16.733], [-3.7, 14.702, 16.736], [5.935, 16.149, 16.677], [1.273, 21.285, 16.784], [0.687, 18.217, 16.702], [2.143, 12.631, 16.772], [-2.485, 17.646, 16.658], [-1.024, 12.105, 16.753], [-5.757, 17.169, 16.703], [3.952, 18.692, 16.627], [5.309, 13.107, 16.78], [3.59, 18.714, 19.666], [5.042, 13.186, 19.685], [0.394, 18.212, 19.657], [1.842, 12.68, 19.671], [-2.79, 17.717, 19.606], [-1.397, 12.166, 19.669], [0.125, 6.627, 19.64], [3.016, 15.673, 19.664], [-1.644, 20.695, 19.675], [-0.183, 15.147, 19.645], [1.264, 9.608, 19.655], [-3.402, 14.655, 19.656], [-1.945, 9.1, 19.653], [1.568, 21.2, 19.698], [2.462, 15.614, 22.648], [3.918, 10.068, 22.648], [-0.74, 15.11, 22.648], [0.716, 9.564, 22.648], [-3.942, 14.605, 22.648], [5.664, 16.118, 22.648], [1.007, 21.16, 22.648], [0.934, 18.261, 22.648], [2.39, 12.715, 22.648], [-2.268, 17.757, 22.648], [-0.812, 12.211, 22.648], [-5.47, 17.252, 22.648], [4.136, 18.765, 22.648], [5.592, 13.219, 22.648], [3.336, 18.639, 25.582], [4.791, 13.093, 25.582], [0.134, 18.135, 25.582], [1.589, 12.589, 25.582], [-3.068, 17.631, 25.582], [-1.613, 12.084, 25.582], [-0.157, 6.538, 25.582], [3.263, 15.74, 25.582], [-1.395, 20.782, 25.582], [0.061, 15.236, 25.582], [1.516, 9.69, 25.582], [-3.141, 14.732, 25.582], [-1.686, 9.186, 25.582], [1.807, 21.286, 25.582]]}, "run_times": ["search of a film's placings with PET-MAD (137 atoms): 100 s on 16 vCPUs (AMD EPYC).", "r²SCAN+rVV10 relaxation of a slab, 5 runs (56 to 137 atoms): 44 to 928 s each on 16 vCPUs (AMD EPYC, Intel Xeon).", "r²SCAN+rVV10 levels of a slab (137 atoms): 111 s on 16 vCPUs (AMD EPYC)."]}